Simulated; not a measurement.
{"formula": "Sc6MgCo2", "space_group": "Immm", "property": "relaxed structure and formation energy", "method": {"name": "r²SCAN", "program": "dft", "known_error": "On magnetic metals in our tests, it missed measured formation enthalpies by 0.08 eV per atom and volumes by 2% on average. Its competing phases and elements may have used any of our builds. Put on one zero, their energies agreed within 0.13 meV per atom in nine of ten, but about one magnetic run in fifty ended in another state."}, "notes": ["A learned potential took the relaxation's first steps, and DFT finished it. No distortion of lower symmetry was looked for, except any that an order of spins or orbitals brings, so the crystal may be unstable against one.", "The hull is built from a list of measured and predicted phases of these elements, in the same method. Most of those were relaxed by a learned potential and then loosely by DFT, which in a few left the potential's cell as it was.", "In our tests the cohesive energies of 22 transition metals missed by 0.4 eV per atom on average, and a compound carries its elements' errors in proportion.", "The states at the Fermi level are averaged over about 0.1 eV.", "A label such as Sc1 counts that element's sites, in the structure's order.", "The formation energy is relative to hcp Sc (ferromagnetic in r²SCAN, unlike the real metal; the moments lower that metal by about 40 meV per Sc atom), hcp Mg and ferromagnetic fcc Co (lower in r²SCAN than its usual form).", "Our list of phases has no other structure of this formula, so none was compared.", "r²SCAN puts the magnetic metals Cr, Fe and Co too low in energy beside many of their compounds, so one that has been made can seem unstable, most of all where that element is among its competing phases. In our tests, the formation energies of CoSb, Co₂P, Zr₂Co, HfCo₂, FeGe, FeSi and Cr₃Si lay about 0.1 to 0.2 eV per atom above measured ones, but those of Pt's alloys with Cr or Fe (CrPt₃, FePt, FePt₃ and Fe₃Pt) lay about as far below."], "caution": "Some of these results are doubtful; see the notes after them.", "values": {"formation_energy_eV_per_atom": -0.096, "energy_above_hull_meV_per_atom": 76, "cohesive_energy_eV_per_atom": 4.02, "band_gap_eV": 0.0, "states_at_fermi_level_per_eV_per_atom": 1.14, "unenhanced_sommerfeld_coefficient_mJ_per_K2_per_mol_of_atoms": 2.68, "density_g_per_cm3": 3.71, "volume_Å3_per_atom": 20.47, "magnetic_order": "antiferromagnetic", "kind_of_order_is_decided_in_this_method": false, "net_moment_μB_per_formula_unit": 0.0, "dimensions_of_bonding": 3, "is_polar": false, "nearest_neighbours_Å": {"Co–Co": 2.19, "Sc–Co": 2.46, "Sc–Mg": 2.93}, "neighbours": {"Sc1": "2 Co at 2.46 and 2.94 Å, 2 Mg at 2.93 and 3.13 Å and 8 Sc at 3.14 to 3.43 Å", "Sc2": "3 Co (1 at 2.50 and 2 at 2.76 Å), 10 Sc at 3.14 to 3.43 Å and 1 Mg at 3.16 Å", "Sc3": "3 Co (2 at 2.76 and 1 at 2.86 Å), 2 Mg at 3.02 and 3.42 Å and 9 Sc at 3.21 to 3.43 Å", "Mg1": "8 Sc (4 at 2.93 and 4 at 3.02 Å) and 2 Co at 3.11 Å", "Mg2": "12 Sc (4 at 3.13, 4 at 3.16 and 4 at 3.42 Å) [icosahedron]", "Co1": "8 Sc (2 at 2.46, 4 at 2.76 and 2 at 2.86 Å, the nearest two 124° apart), 1 Co at 2.92 Å and 1 Mg at 3.11 Å", "Co2": "1 Co at 2.19 Å and 8 Sc (2 at 2.50, 4 at 2.76 and 2 at 2.94 Å)"}, "lowest_mixture_of_other_formulas": [{"formula": "Sc3MgCo2", "space_group": "P4/mmm", "share_of_atoms": 0.667, "formation_energy_eV_per_atom": -0.259, "structure_is_from": "OQMD"}, {"formula": "Sc", "share_of_atoms": 0.333}], "energy_above_that_mixture_meV_per_atom": 76}, "structure": {"cell": {"a": 8.718, "b": 9.149, "c": 9.239}, "sites": [["Sc", "8l", 0, 0.2144, 0.2354], ["Sc", "8m", 0.3095, 0, 0.3212], ["Sc", "8n", 0.2857, 0.1871, 0], ["Mg", "2a", 0, 0, 0], ["Mg", "2c", 0.5, 0.5, 0], ["Co", "4g", 0, 0.3404, 0], ["Co", "4j", 0.5, 0, 0.1183]], "relaxed_in": "r²SCAN", "before_relaxation": {"source": "a calculated one from the Alexandria database", "space_group": "Immm", "cell": {"a": 8.707, "b": 9.02, "c": 9.371}, "sites": [["Sc", "8l", 0, 0.2114, 0.2361], ["Sc", "8m", 0.3072, 0, 0.3195], ["Sc", "8n", 0.285, 0.1868, 0], ["Mg", "2a", 0, 0, 0], ["Mg", "2c", 0.5, 0.5, 0], ["Co", "4g", 0, 0.3407, 0], ["Co", "4j", 0.5, 0, 0.1201]]}}, "notes_on_the_results": {"notes": ["The magnetic order is undecided, since the lowest states are too close to rank with confidence. DFT often gives a metal weak moments that the real one lacks, so this one's may not be real."]}, "run_times": {"relaxation_and_ground_state": ["The learned potential PET-OMat, first guess at the structure, which DFT may not use (18 atoms): 7 s on 4 vCPUs (Intel Xeon).", "r²SCAN single point, 2 runs (18 atoms): 22 s (5×5×5 k-mesh, light settings) and 47 s (3×3×3 k-mesh, spin-polarised) on 4 vCPUs.", "r²SCAN single point, 14 runs: from 17 s (18 atoms, 256 k-points) to 2.4 min (36 atoms, 96 k-points, spin-polarised, light settings) on 16 vCPUs, summing to 17 min.", "r²SCAN relaxation (18 atoms, 96 k-points, spin-polarised, 6 steps): 74 s on 16 vCPUs (AMD EPYC).", "r²SCAN single point with band energies (36 atoms, 128 k-points, bands at 93 k-points, spin-polarised): 3.9 min on 16 vCPUs (AMD EPYC).", "Together these used 5.9 vCPU-hours."]}}